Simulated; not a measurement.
{"formula": "LaPt4In", "space_group": "F-43m", "property": "electron–phonon coupling and superconductivity", "method": {"name": "An attempt at harmonic phonons and their coupling to the electrons by linear response in r²SCAN, without spin–orbit coupling", "program": "dft", "known_error": "In our tests, several metals that have been made had an imaginary phonon in PBEsol, and of the 48 that didn't, three had one in r²SCAN."}, "values": {"electron_phonon_coupling_lambda": null, "superconducting_temperature_K": null}, "structure": {"cell": {"a": 7.698}, "sites": [["La", "4a", 0, 0, 0], ["Pt", "16e", 0.6242, 0.6242, 0.6242], ["In", "4c", 0.25, 0.25, 0.25]], "relaxed_in": "r²SCAN", "starting_structure": "a calculated one from the Materials Project"}, "ground_state": {"method": "r²SCAN", "program": "dft", "energy_above_hull_meV_per_atom": 0, "magnetic_order": "none"}, "notes_on_the_results": {"notes": ["No value is given. In r²SCAN it has an imaginary harmonic phonon, of 1.2i meV at q = (1, 0, 0) in the reciprocal axes of the cell that is given, which is small enough to be an error of the meshes or the functional. Over the two modes of that frequency, Pt has 95% of the atoms' mean square displacement. Of the mean square motion between Pt and its nearest neighbours (Pt), nearly all is across the bonds. There were 2 runs, in which the phonons' mesh, the k-points and the Fermi surface's mesh stood for supercells of the following widths. At 13, 27 and 80 Å, a calculated phonon was imaginary, at 1.8i meV. At 13, 40 and 80 Å, a calculated phonon was imaginary, at 1.2i meV. Spin–orbit coupling is left out, which may matter with Pt."]}, "run_times": {"this_property": ["r²SCAN single point, 2 runs (6 atoms): 6 s (5×5×5 k-mesh) and 13 s (9×9×9 k-mesh) on 4 vCPUs (AMD EPYC).", "r²SCAN relaxation (6 atoms, 7×7×7 k-mesh, 2 steps): 12 s on 4 vCPUs (AMD EPYC).", "r²SCAN DFPT electron–phonon coupling with its ground state, Boltzmann resistivity and Eliashberg equations, stopped early after an imaginary phonon, 2 runs (6 atoms, 16-point q-mesh): 12 min (128 k-points) and 28 min (432 k-points) on 16 vCPUs (AMD EPYC).", "Together these used 11 vCPU-hours."]}}